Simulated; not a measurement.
{"formula": "BeCdGe2P4", "space_group": "I-4", "property": "point defect", "of": {"defect": "C on P's site"}, "method": {"name": "DD-RSH-CAM supercell at one k-point, with the atoms held where r²SCAN left them after a search in PBEsol, and corrected for its size", "program": "VASP 6.6.1, with our DFT code for the band gap and the permittivities, and pydefect 0.10.1 for the correction", "known_error": "Four deep acceptors' levels were 0.4 to 1.2 eV deeper than measured."}, "notes": ["Charges from +1 to −1 were calculated, in a supercell of 48 atoms whose images lie 10.1 Å apart. There, at one mean-value k-point, away from Γ, VASP relaxed ten defect structures with PBEsol, and then, with r²SCAN, the best at each charge that the defect held. A relaxation stops, often at its first step in the second functional, once it is predicted to gain under 4 meV more in the first or 8 meV in the second, and that gain is counted. One that runs out of steps may have up to 50 meV left. The size correction (after Kumagai and Oba) uses a static permittivity of 12.0 to 12.4 by axis.", "Only the nearest neighbours are listed, so longer bonds may be left out.", "A shallow level's depth isn't the hybrid's own, since the model takes its mass and permittivity from the study in r²SCAN.", "The remaining notes are on the crystal's structure and ground state.", "The gap in r²SCAN is typically 20 to 30% too narrow, by our tests."], "caution": "Some of these results are doubtful; see the notes after them.", "values": {"host_band_gap_eV": 1.75, "stable_charges": [0, -1], "transition_levels": [{"charges": "0/-1", "above_valence_band_eV": 0.04, "below_conduction_band_eV": 1.71, "kind": "shallow acceptor"}]}, "structure": {"cell": {"a": 5.444, "c": 10.735}, "sites": [["Be", "2a", 0, 0, 0], ["Cd", "2c", 0, 0.5, 0.25], ["Ge", "2b", 0, 0, 0.5], ["Ge", "2d", 0, 0.5, 0.75], ["P", "8g", 0.2247, 0.2538, 0.8854]], "relaxed_in": "r²SCAN", "starting_structure": "a calculated one from the Open Quantum Materials Database"}, "ground_state": {"method": "r²SCAN", "program": "our DFT code", "energy_above_hull_meV_per_atom": 44, "magnetic_order": "none"}, "notes_on_the_results": {"notes": ["VASP then ran DD-RSH-CAM on two of the defect's structures and on the perfect cell, with the atoms held. Those are the states that were stable in r²SCAN or might become so, and the hybrid hasn't tested any other charge. The valence-band top is the perfect cell's highest level, moved by r²SCAN's step from its k-point to the true top, and the gap of 1.7 eV is DD-RSH-CAM's by our DFT code. DD-RSH-CAM's share of exact exchange falls from 100% at short range to 10% at long range, which is the inverse of the crystal's electronic permittivity, and is half way between at 0.4 Å.", "As the Fermi level rises through the gap, the defect's charge goes from 0 to −1. (0/−1) is shallow: no deeper state of its hole was found, and a hydrogen-like model with a calculated band mass of 0.39 free-electron masses binds it by roughly 0.036 eV. No positive state was found to be stable in the gap.", "Counting from the valence-band top, the study from r²SCAN's energies, in HSE06's gap of 1.7 eV, has (0/−1) shallow, about 0.036 eV from the valence-band top by a hydrogen-like model.", "At a charge of −1, it has 1 Be at 1.84 Å, 2 Ge at 1.98 Å and 1 Cd at 2.26 Å, where P had 1 Be at 2.22 Å, 2 Ge at 2.32 to 2.36 Å and 1 Cd at 2.50 Å.", "In DD-RSH-CAM some of the charge is in a band at a charge of 0, so that state is left out.", "These further numbers aren't settled. A state at a charge of 0 isn't counted, since some of the charge is in a band. If it is counted, then by DD-RSH-CAM's own states, at 0 and −1, (0/−1) lies 0.26 eV above the valence-band top. The energy of so spread a hole depends on the cell. At its one k-point, the perfect crystal's highest filled level lies 0.15 eV below the valence-band top, and the hole gains up to 0.18 eV by exchange with itself."]}, "run_times": {"this_property": ["Our DFT code, r²SCAN DFPT permittivity and Born charges with their ground state (8 atoms, 5×5×5 k-mesh, further k-points of its own for the field's response): 48 s on 4 vCPUs (Intel Xeon 6975P-C).", "Our DFT code, RPA@r²SCAN dielectric matrix at one q-point with its ground state (8 atoms, 4 k-points, 664 empty bands, 150 eV screening cutoff): 13 s on 16 vCPUs (Intel Xeon).", "Our DFT code, DD-RSH-CAM single point (8 atoms, 5×5×5 k-mesh): 86 s on 16 vCPUs (Intel Xeon).", "Our DFT code, DD-RSH-CAM's screened stand-in single point with band energies (8 atoms, 5×5×5 k-mesh, bands at 4 k-points): 85 s on 16 vCPUs (Intel Xeon).", "Our DFT code, r²SCAN single point (8 atoms, 75 k-points): 9 s on 4 vCPUs (Intel Xeon Platinum 8259CL).", "Our DFT code, HSE06 single point with band energies (8 atoms, 5×5×5 k-mesh, bands at 4 k-points): 77 s on 16 vCPUs (Intel Xeon).", "Our DFT code, r²SCAN single point with band energies (8 atoms, 128 k-points, bands at 4 k-points): 9 s on 4 vCPUs (Intel Xeon).", "Our DFT code, r²SCAN DFPT Γ-point phonons, permittivity and Born charges with their ground state (8 atoms, 5×5×5 k-mesh, further k-points of its own for the field's response): 23 s on 16 vCPUs (AMD EPYC).", "pydefect, finite-size charge corrections, 10 runs: 1 to 2 s each on 4 vCPUs (AMD EPYC), summing to 19 s.", "Its runs, timed or not, include those on the perfect crystal, and the semilocal search for the defect's structures."]}}